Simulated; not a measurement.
{"formula": "Cs3SbO3", "space_group": "P2_13", "property": "surface energy and band edges", "of": {"face": "(1 1 0)", "termination": "O, with CsO2 at 1.10 Å beneath it as cut"}, "method": {"name": "r²SCAN+rVV10 on a slab, with HSE06 for the band edges that are marked so", "program": "dft", "known_error": "In our tests on ten faces, ionisation energies were on average 0.4 eV off in HSE06 and 0.8 in r²SCAN, and up to 1.1 and 1.7 too low (MgO), and seven faces' affinities 0.3 and 0.4 eV off on average, and up to 0.9 and 1.2; the surface energy is untested."}, "notes": ["The band edges are the crystal's own, and leave out the face's states in the gap.", "The cut breaks 8.6 Cs–O (2.86 to 3.16 Å) bonds per nm², for the two new faces together.", "The slab is bare and stoichiometric. A learned potential (PET-OMat) chose its cut and starting positions, from which r²SCAN+rVV10 relaxed it, with its middle held. A reconstruction may have been missed.", "The values leave out spin–orbit coupling.", "The remaining notes are on the crystal's structure and ground state.", "The gap in r²SCAN+rVV10 is typically 20 to 30% too narrow, by our tests."], "caution": "Some of these results are doubtful; see the notes after them.", "structure": {"cell": {"a": 9.078}, "sites": [["Cs", "4a", 0.02, 0.02, 0.02], ["Cs", "4a", 0.2736, 0.2736, 0.2736], ["Cs", "4a", 0.7779, 0.7779, 0.7779], ["Sb", "4a", 0.5046, 0.5046, 0.5046], ["O", "12b", 0.0057, 0.2062, 0.4595]], "relaxed_in": "r²SCAN+rVV10", "starting_structure": "a measured one from the Crystallography Open Database", "slab": {"atoms": 84, "thickness_A": 19.3, "surface_cell": {"a": 9.08, "b": 12.84, "gamma": 90.0}}}, "values": {"surface_energy_J_per_m2": 0.34, "ionisation_energy_eV": 4.06, "electron_affinity_eV": 0.51, "ionisation_energy_hse06_eV": 4.5, "electron_affinity_hse06_eV": 0.25, "gap_at_face_eV": 2.82, "filled_surface_states_above_valence_top_eV": 0.42, "empty_surface_states_below_conduction_bottom_eV": 0.31, "tensile_surface_stress_averaged_over_directions_N_per_m": 0.2, "outer_atoms_move_out_from_slab_middle_A": {"O": -0.34}}, "ground_state": {"method": "r²SCAN+rVV10", "program": "dft", "energy_above_hull_meV_per_atom": 0, "magnetic_order": "none"}, "notes_on_the_results": {"notes": ["Those differ slightly, which adds to the error of any difference between the runs, and can by itself fail a check.", "The lowest of the face's empty states lies only 0.82 eV under the vacuum level, and so may reach well outside the face.", "The remaining notes are on the crystal's structure and ground state.", "Learned potentials relaxed some other structures of this formula and put them higher, and DFT didn't calculate them, so one may still be lower."]}, "run_times": {"this_property": ["The learned potential PET-OMat, first guess at the structure, which DFT may not use (28 atoms): 12 s on 4 vCPUs (AMD EPYC).", "The learned potential PET-OMat, screening and relaxations of candidate slabs, 5 runs: from 2.0 min (at most 128 atoms, 1 face) to 6.5 min (at most 128 atoms, 8 faces) on 16 vCPUs, summing to 18 min.", "r²SCAN+rVV10 relaxation in a fixed cell, 8 runs (cell with vacuum): from 58 s (56 atoms, 4 k-points, 5 steps) to 6.1 min (140 atoms, 2 k-points, 6 steps) on 16 vCPUs (Intel Xeon), summing to 18 min.", "r²SCAN+rVV10 single point, 13 runs: from 17 s (56 atoms, 2 k-points, cell with vacuum) to 4.8 min (28 atoms, 325 k-points) on 16 vCPUs (Intel Xeon), summing to 21 min.", "r²SCAN+rVV10 single point, 4 runs (28 atoms): from 37 s (3×3×3 k-mesh) to 83 s (20 k-points) on 4 vCPUs (Intel Xeon), summing to 3.5 min.", "r²SCAN+rVV10 single point with band energies, 4 runs (cell with vacuum): from 4.5 min (84 atoms, 6 k-points, bands at 12 k-points) to 9.0 min (140 atoms, 3 k-points, bands at 10 k-points) on 16 vCPUs (Intel Xeon), summing to 25 min.", "r²SCAN+rVV10 single point with band energies, 2 runs (28 atoms, bands at 1 k-point): 26 s (2×2×2 k-mesh) and 37 s (3×3×3 k-mesh) on 4 vCPUs (Intel Xeon).", "HSE06 single point with band energies (28 atoms, 2×2×2 k-mesh, bands at 1 k-point): 38 s on 16 vCPUs (AMD EPYC).", "HSE06 single point, 3 runs (56 atoms, cell with vacuum): from 1.7 min (2 k-points) to 3.9 min (4 k-points) on 16 vCPUs (Intel Xeon), summing to 8.8 min.", "r²SCAN+rVV10 single point, 2 runs (84 atoms, cell with vacuum): 4.8 min (4 k-points) and 21 min (25 k-points) on 16 vCPUs (Intel Xeon).", "Together these used 32 vCPU-hours.", "These runs were for 5 cuts of its faces together."]}}